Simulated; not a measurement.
{"material": "amorphous SiO₂/largely crystalline HfO₂ with an oxide layer of 75% B and 25% La", "family": "dipole layers between amorphous silica and largely crystalline hafnia", "design": {"dopant": "B", "codopant": "La", "share": 25}, "added_cations_1e14_per_cm2": {"B": 5.44, "La": 1.81}, "method": "Learned potentials made this structure. NEP89 quenched the two films, and PET-MAD relaxed them, and then, with every mass set to 25 u, melted the middle of the stack at 5000 K, held it at 3200 K for 4.5 ps, cooled it to 1400 K in 9 ps and then to 100 K, and relaxed it. r²SCAN at 500 eV (PAW, Γ point, dipole correction) then relaxed it for up to 12 steps, towards 0.12 eV/Å. Atoms tagged 0 stayed where the potentials put them, and those tagged 2 moved as one body. The undoped stacks' and crystalline oxides' values were calculated beforehand in the DFT code, with the same PAW files. A threshold shift is the vacuum step of a blank, which is the same stack with a layer of HfO₂, less this stack's.", "check_against_measurements": "This method missed its check: for six elements, differences between mean shifts were 0.32 V off, where 0.25 was allowed and predicting no change gives 0.44. That supports a large change's direction, and not its size. The other quantities are unchecked.", "limits": "There is no silicon channel, gate metal or fixed charge, and the layer was put at the interface by hand. The potentials have no explicit long-range electrostatics. PET-MAD's energies favour large dipoles more than r²SCAN's do, so it probably exaggerates differences between layers. The slab's free faces can set its gap. The melt's height is fixed by an assumed volume for each oxide, which the added thickness mostly repeats.", "note": "This is one small glass. Its step scatters from glass to glass by 0.6 to 1.2 V, depending on the layer, so only the mean of many is a prediction. A state's shares are as the DFT code divides it among the atoms, and another division would give other shares.", "zero_of_the_shifts": "The blank only adds HfO₂ to HfO₂, which should shift nothing, yet its vacuum step lies 0.26 ± 0.05 V from that of the stack with no layer, for an unknown cause. So the zero of these shifts is unsure by about that much, and those from the blank were mostly more negative than the measured ones.", "threshold_shift_of_all_cells_V": {"mean": -0.348, "standard_error": 0.078, "cells": 126, "mean_from_the_stack_with_no_layer": -0.085}, "r2SCAN": {"vacuum_step_hafnia_less_silica_eV": -0.849, "slab_gap_eV": 4.148, "highest_filled_state_shares": {"Si": 0.0, "O": 0.96, "Hf": 0.04, "B": 0.0, "La": 0.0}, "lowest_empty_state_shares": {"Si": 0.0, "O": 0.41, "Hf": 0.57, "B": 0.01, "La": 0.0}, "threshold_shift_V": -1.003, "largest_force_left_eV_per_angstrom": 0.579, "dopants": {"B": {"effective_coordination_number": 3.18, "oxygen_bond_angstrom": 1.397, "share_of_its_oxygens_on_Si": 0.33, "share_of_its_oxygens_on_Hf": 0.61}, "La": {"effective_coordination_number": 3.55, "oxygen_bond_angstrom": 2.301, "share_of_its_oxygens_on_Si": 0.56, "share_of_its_oxygens_on_Hf": 0.22}}, "Si_O_Si_bridges": 42, "oxygens_on_one_Si": 12, "O_O_bonds": 0}, "structure_from_the_learned_potentials": {"cell_angstrom": [10.5, 10.5, 29.0], "elements": "Si Si Si O O O O O Si O O O O O O O O O Si O Si O O O Si O O O O O Si O Si O O Si Si O Si Si Si O O O Si O O O Si O O Si O Si Si O O O O O O O O Si O O O Si Si O Si Si Hf O O Hf Hf O Hf O O O O O O Hf O Hf O Hf Hf O O Hf Hf O O O O Hf O O Hf O O O O Hf Hf Hf O Hf O O O O O Hf O O O O O Hf O Hf Hf O Hf O O O Hf O Hf O O O O O Hf O O O B O O O O B La B O La B O O O O O B O O B", "tags": "10100011001001011011010010101011010110001111011001101101000110010101100012212221222112122222121212221112112111221111212111212122111122222121112111111111111111111111", "positions_angstrom": [[6.029, 7.684, 11.434], [5.356, 6.507, 5.962], [5.465, 1.738, 9.331], [4.18, 5.397, 5.801], [1.628, 4.806, 5.73], [1.114, 8.47, 7.896], [4.934, 2.866, 10.369], [7.926, 2.972, 16.726], [8.049, 5.33, 6.174], [6.78, 2.412, 8.627], [1.579, 1.18, 10.296], [6.089, 2.103, 6.11], [2.906, 4.525, 8.025], [2.767, 2.737, 11.954], [0.042, 10.028, 6.098], [1.586, 1.831, 16.35], [6.401, 9.161, 12.054], [6.75, 5.894, 5.369], [2.698, 5.636, 9.206], [7.736, 1.088, 12.136], [1.043, 8.726, 6.304], [5.458, 7.961, 9.914], [2.514, 9.02, 5.745], [9.442, 9.755, 8.43], [0.359, 1.896, 9.535], [4.476, 9.098, 7.648], [7.245, 6.651, 11.445], [7.927, 3.803, 6.682], [9.774, 9.967, 12.142], [8.487, 1.21, 6.879], [0.188, 4.8, 10.539], [1.894, 10.463, 12.442], [0.017, 8.71, 9.054], [10.3, 4.88, 12.078], [3.513, 2.834, 6.088], [1.672, 1.494, 11.9], [9.35, 0.977, 11.796], [0.571, 7.324, 5.644], [4.574, 1.642, 6.462], [4.758, 7.742, 8.482], [4.256, 0.719, 14.366], [9.423, 1.496, 10.236], [5.826, 0.535, 10.363], [2.897, 1.639, 14.356], [0.358, 5.767, 6.083], [0.675, 3.443, 9.814], [0.847, 9.028, 10.398], [5.62, 6.753, 7.545], [9.351, 6.058, 8.608], [1.262, 5.889, 9.968], [9.179, 4.963, 9.784], [4.083, 9.208, 6.068], [3.492, 4.955, 10.423], [8.734, 10.332, 16.185], [9.804, 0.37, 7.302], [9.575, 7.443, 9.366], [4.896, 7.964, 5.343], [0.142, 5.61, 7.703], [4.504, 1.344, 8.066], [5.234, 0.874, 13.031], [4.928, 4.547, 12.357], [0.369, 1.413, 8.006], [4.37, 0.25, 5.644], [3.934, 3.702, 11.325], [9.456, 5.36, 5.347], [0.912, 8.009, 12.935], [3.315, 7.041, 8.649], [0.779, 9.287, 12.017], [6.3, 0.259, 11.909], [8.207, 6.273, 7.494], [3.06, 4.377, 6.402], [7.349, 2.369, 7.091], [3.097, 8.696, 16.224], [9.936, 5.3, 23.601], [6.439, 8.107, 23.656], [8.123, 9.941, 19.646], [1.189, 9.258, 23.225], [9.938, 0.05, 23.602], [8.186, 4.008, 23.23], [7.754, 6.193, 17.465], [1.188, 7.788, 21.835], [1.186, 5.264, 21.643], [2.936, 5.3, 23.596], [7.608, 3.595, 13.766], [3.389, 9.189, 19.462], [2.938, 1.424, 22.126], [2.968, 6.571, 20.033], [8.189, 9.257, 23.23], [6.434, 2.858, 23.657], [6.436, 1.421, 22.132], [1.187, 4.008, 23.224], [8.185, 2.537, 21.843], [6.473, 6.636, 19.981], [2.938, 6.674, 22.126], [8.139, 5.631, 19.512], [4.696, 0.014, 21.644], [10.078, 0.667, 16.379], [2.938, 8.11, 23.652], [4.693, 5.264, 21.645], [4.688, 4.008, 23.227], [9.916, 5.413, 17.838], [5.112, 5.19, 15.522], [1.251, 9.427, 19.515], [8.188, 7.787, 21.84], [9.142, 1.243, 19.592], [3.998, 2.95, 17.174], [8.186, 5.261, 21.646], [1.196, 5.961, 19.208], [5.98, 6.626, 16.488], [2.408, 2.229, 18.269], [4.69, 7.788, 21.838], [9.935, 1.422, 22.129], [7.52, 3.856, 19.398], [9.938, 6.352, 20.103], [7.962, 10.321, 17.623], [5.811, 1.542, 17.855], [8.187, 0.012, 21.647], [7.086, 2.366, 15.146], [6.437, 5.298, 23.604], [4.657, 5.87, 17.984], [9.358, 6.504, 15.711], [3.161, 1.507, 19.95], [1.186, 0.013, 21.642], [4.815, 0.241, 19.368], [9.94, 8.11, 23.653], [4.674, 7.496, 19.314], [4.691, 9.258, 23.227], [1.185, 2.537, 21.835], [7.681, 2.158, 18.553], [4.0, 9.688, 14.759], [2.041, 4.296, 18.278], [9.833, 9.036, 19.761], [6.439, 6.672, 22.13], [4.688, 2.539, 21.837], [9.936, 6.673, 22.128], [6.438, 0.048, 23.605], [2.939, 0.051, 23.595], [2.227, 3.811, 15.229], [2.935, 2.86, 23.65], [3.017, 5.728, 13.094], [3.442, 4.91, 16.588], [6.556, 1.128, 20.065], [9.938, 2.86, 23.654], [1.533, 9.802, 16.263], [4.708, 1.662, 16.998], [4.831, 8.197, 17.209], [6.095, 9.144, 19.461], [2.634, 6.743, 15.906], [3.769, 0.643, 17.47], [0.904, 0.462, 16.732], [1.027, 6.012, 13.935], [2.228, 2.449, 15.273], [4.859, 7.014, 12.364], [7.607, 4.522, 11.824], [4.255, 5.819, 12.643], [1.141, 0.536, 18.274], [0.122, 1.892, 12.427], [5.141, 1.55, 15.526], [7.22, 7.476, 15.149], [7.878, 0.593, 15.038], [8.515, 7.654, 15.448], [1.331, 7.765, 18.407], [9.122, 8.832, 15.677], [9.087, 5.983, 16.97]]}, "structure_after_r2SCAN": {"cell_angstrom": [10.5, 10.5, 29.0], "elements": "Si Si Si O O O O O Si O O O O O O O O O Si O Si O O O Si O O O O O Si O Si O O Si Si O Si Si Si O O O Si O O O Si O O Si O Si Si O O O O O O O O Si O O O Si Si O Si Si Hf O O Hf Hf O Hf O O O O O O Hf O Hf O Hf Hf O O Hf Hf O O O O Hf O O Hf O O O O Hf Hf Hf O Hf O O O O O Hf O O O O O Hf O Hf Hf O Hf O O O Hf O Hf O O O O O Hf O O O B O O O O B La B O La B O O O O O B O O B", "tags": "10100011001001011011010010101011010110001111011001101101000110010101100012212221222112122222121212221112112111221111212111212122111122222121112111111111111111111111", "positions_angstrom": [[6.21, 7.657, 11.336], [5.356, 6.507, 5.962], [5.496, 1.688, 9.318], [4.18, 5.397, 5.801], [1.628, 4.806, 5.73], [1.114, 8.47, 7.896], [4.959, 2.755, 10.402], [8.888, 3.168, 16.527], [8.049, 5.33, 6.174], [6.78, 2.412, 8.627], [1.722, 1.192, 10.26], [6.089, 2.103, 6.11], [2.906, 4.525, 8.025], [2.825, 2.765, 11.962], [0.042, 10.028, 6.098], [2.188, 2.118, 16.302], [6.67, 9.113, 11.922], [6.75, 5.894, 5.369], [2.745, 5.624, 9.214], [7.861, 1.085, 12.083], [1.043, 8.726, 6.304], [5.504, 7.951, 9.882], [2.514, 9.02, 5.745], [9.442, 9.755, 8.43], [0.462, 1.87, 9.532], [4.476, 9.098, 7.648], [7.394, 6.597, 11.27], [7.927, 3.803, 6.682], [9.881, 9.942, 12.211], [8.487, 1.21, 6.879], [0.244, 4.768, 10.511], [2.006, 10.439, 12.404], [0.017, 8.71, 9.054], [10.389, 4.832, 12.056], [3.513, 2.834, 6.088], [1.794, 1.472, 11.873], [9.48, 0.943, 11.82], [0.571, 7.324, 5.644], [4.574, 1.642, 6.462], [4.758, 7.742, 8.482], [4.619, 0.7, 14.291], [9.56, 1.424, 10.252], [5.982, 0.458, 10.246], [3.291, 1.664, 14.264], [0.358, 5.767, 6.083], [0.741, 3.427, 9.776], [0.863, 9.044, 10.382], [5.62, 6.753, 7.545], [9.351, 6.058, 8.608], [1.32, 5.868, 9.977], [9.236, 4.931, 9.761], [4.083, 9.208, 6.068], [3.6, 4.92, 10.373], [9.418, 10.54, 16.048], [9.804, 0.37, 7.302], [9.592, 7.434, 9.371], [4.896, 7.964, 5.343], [0.142, 5.61, 7.703], [4.504, 1.344, 8.066], [5.379, 0.77, 12.842], [5.087, 4.536, 12.28], [0.369, 1.413, 8.006], [4.37, 0.25, 5.644], [4.018, 3.691, 11.318], [9.456, 5.36, 5.347], [1.035, 7.958, 12.891], [3.315, 7.041, 8.649], [0.875, 9.261, 12.012], [6.48, 0.201, 11.786], [8.207, 6.273, 7.494], [3.06, 4.377, 6.402], [7.349, 2.369, 7.091], [3.373, 8.704, 16.255], [10.646, 5.639, 23.389], [7.15, 8.446, 23.444], [8.848, 10.199, 19.464], [1.9, 9.597, 23.013], [10.648, 0.389, 23.39], [8.897, 4.347, 23.018], [8.264, 6.421, 17.215], [1.898, 8.127, 21.623], [1.897, 5.603, 21.431], [3.647, 5.64, 23.384], [7.797, 3.669, 13.819], [4.077, 9.477, 19.434], [3.648, 1.764, 21.914], [3.624, 6.864, 19.812], [8.9, 9.596, 23.018], [7.145, 3.197, 23.445], [7.147, 1.76, 21.92], [1.898, 4.347, 23.013], [8.896, 2.876, 21.631], [7.179, 6.931, 19.766], [3.649, 7.014, 21.915], [8.859, 5.955, 19.266], [5.407, 0.353, 21.432], [10.688, 0.953, 16.334], [3.649, 8.45, 23.44], [5.404, 5.604, 21.433], [5.399, 4.347, 23.015], [10.476, 5.784, 17.596], [5.57, 5.733, 15.17], [1.988, 9.792, 19.422], [8.899, 8.126, 21.629], [9.859, 1.504, 19.409], [4.659, 3.236, 16.906], [8.897, 5.6, 21.434], [1.895, 6.323, 18.893], [6.498, 7.03, 16.225], [3.121, 2.544, 18.136], [5.401, 8.128, 21.626], [10.646, 1.761, 21.917], [8.312, 4.167, 19.197], [10.684, 6.67, 19.867], [8.62, 10.475, 17.471], [6.68, 2.021, 17.316], [8.898, 0.351, 21.435], [7.634, 2.427, 15.268], [7.148, 5.637, 23.392], [5.33, 6.107, 17.74], [9.836, 6.713, 15.437], [3.84, 1.811, 19.813], [1.897, 0.353, 21.431], [5.494, 0.484, 19.253], [10.651, 8.449, 23.441], [5.361, 7.726, 19.129], [5.402, 9.597, 23.015], [1.896, 2.876, 21.624], [8.452, 2.475, 18.347], [4.388, 9.694, 14.776], [2.696, 4.605, 18.079], [10.577, 9.312, 19.574], [7.15, 7.011, 21.918], [5.399, 2.878, 21.625], [10.648, 7.012, 21.916], [7.149, 0.387, 23.394], [3.65, 0.39, 23.383], [2.854, 3.956, 15.018], [3.646, 3.2, 23.439], [3.205, 5.764, 12.94], [4.046, 5.144, 16.319], [7.216, 1.467, 19.793], [10.649, 3.199, 23.442], [2.119, 10.139, 16.151], [5.37, 1.939, 16.756], [5.272, 8.464, 17.089], [6.771, 9.417, 19.272], [2.913, 6.786, 15.82], [4.532, 1.003, 17.465], [1.523, 0.783, 16.658], [1.247, 5.928, 13.836], [2.785, 2.606, 15.138], [5.099, 7.013, 12.341], [7.713, 4.485, 11.837], [4.47, 5.83, 12.565], [1.833, 0.859, 18.199], [0.255, 1.867, 12.414], [5.604, 1.607, 15.299], [7.808, 7.918, 14.984], [8.525, 0.743, 14.898], [9.118, 7.959, 15.248], [2.179, 8.178, 18.092], [9.854, 9.046, 15.562], [9.577, 6.24, 16.719]]}, "run_times": ["melt and quench of 2 cells with the learned potential PET-MAD, 64 runs (164 atoms): 2,804 to 8,060 s each on 4 vCPUs (AMD EPYC, Intel Xeon).", "r²SCAN relaxation, 128 runs (164 atoms): 140 to 1,223 s each on 16 vCPUs (AMD EPYC, Intel Xeon).", "HSE06 single point, 4 runs (164 atoms): 433 to 554 s each on 16 vCPUs (AMD EPYC)."]}